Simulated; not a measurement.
{"formula": "BaZn2Si2O7", "space_group": "Cmcm", "property": "vacancy", "of": {"defect": "Ba vacancy", "charge": 0}, "method": {"name": "r²SCAN supercell, relaxed in a fixed cell", "program": "dft", "known_error": "In 25 pure metals the vacancy's energy was 0.3 eV from the measured one on average and up to 1.1 eV off, and five vacancies other than O's in compounds with a gap were 0.2 to 1.1 eV too low; no alloy or metallic compound was checked, and of magnetic compounds only two oxides, whose O vacancies were 0.3 and 0.9 eV too high."}, "notes": ["It is in a supercell of 72 atoms that repeats every 10.1 Å.", "In the compound the chemical potential of Ba is at most its element's, and wherever it is lower, the vacancy costs less by as much.", "Only the neutral defect was calculated, though in a crystal with a gap a charged one may cost less.", "The remaining notes are on the crystal's structure and ground state.", "The gap in r²SCAN is typically 20 to 30% too narrow, by our tests."], "caution": "Some of these results are doubtful; see the notes after them.", "values": {"formation_energy_with_its_atom_put_in_its_element_eV": 11.12, "the_same_with_no_atom_moved_eV": 11.59, "element_as": "bcc Ba (space group Im-3m)", "change_of_net_moment_muB": 2.0}, "structure": {"cell": {"a": 12.96, "b": 7.838, "c": 6.625}, "sites": [["Ba", "4c", 0, 0.2335, 0.25], ["Zn", "8e", 0.2747, 0, 0], ["Si", "8g", 0.1187, 0.7962, 0.25], ["O", "4c", 0, 0.881, 0.25], ["O", "8g", 0.1929, 0.9663, 0.25], ["O", "16h", 0.1317, 0.3104, 0.5445]], "relaxed_in": "r²SCAN", "starting_structure": "a calculated one from the Materials Project"}, "ground_state": {"method": "r²SCAN", "program": "dft", "energy_above_hull_meV_per_atom": 0, "magnetic_order": "none"}, "notes_on_the_results": {"notes": ["Relaxing moves the nearest atoms: 5 O by 0.08 Å outwards on average.", "The crystal's gap in r²SCAN is 4.02 eV, and the vacancy leaves 2.0 empty states about 0.1 eV above the valence band.", "Many real oxides, nitrides and halides trap a hole on one or two anions beside a cation's vacancy, and a functional without exact exchange tends to spread it. So such a vacancy's empty levels may lie much deeper in the gap, and nothing here shows that it is a shallow acceptor.", "A learned potential (PET-OMat) gave DFT its first guess, and found no other low minimum by pushing the atoms around this vacancy. Four further starting structures for DFT had a new bond between two of the vacancy's anions. Those gave no clearly lower form.", "The remaining notes are on the crystal's structure and ground state.", "The crystal's relaxation began in space group Cmc2_1 with 24 atoms in the primitive cell, and ended within 0.03 Å of the higher symmetry of space group Cmcm."]}, "run_times": {"this_property": ["The learned potential PET-OMat, relaxations of a supercell with a vacancy (71 atoms, 1 defect position): 91 s on 16 vCPUs (AMD EPYC).", "r²SCAN relaxation in a fixed cell, 11 runs (9 k-points): from 17 s (71 atoms, 5 steps) to 62 s (71 atoms, spin-polarised, 5 steps) on 16 vCPUs, summing to 8.7 min.", "r²SCAN single point, 22 runs (71 atoms, spin-polarised): from 29 s to 85 s (both of those: 9 k-points) on 16 vCPUs, summing to 16 min.", "r²SCAN single point, 2 runs (24 atoms): 13 s (3×3×3 k-mesh) and 24 s (54 k-points) on 4 vCPUs (AMD EPYC).", "Together these used 7.1 vCPU-hours.", "Its runs, timed or not, include those on the perfect crystal, but not any shared ones behind its element's energy."]}}